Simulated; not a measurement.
{"formula": "Cu2FeSiS4", "space_group": "Pmn2_1", "property": "piezoelectric response", "method": {"name": "r²SCAN, from the Berry phases and stresses of strained cells, the Born charges and the vibrations at Γ, at 0 K, with those charges from Berry phases, and with the electronic permittivity in HSE06, in its magnetic order and averaged over that order's domains", "program": "dft", "known_error": "In our tests of r²SCAN on three crystals like wurtzite, d₃₃ was 2 to 20% from the measured one, and a soft crystal's coefficients, or those whose electrons' and atoms' parts largely cancel, can be much further off; none of those tests was on a magnet."}, "notes": ["The coefficients are the independent ones of one structural domain, in Voigt's notation, with x along a and y in the plane of a and b. e is for a held strain, and d for a free crystal.", "The remaining notes are on the crystal's structure and ground state.", "r²SCAN can choose the wrong magnetic order, or give one to a crystal that really has none."], "caution": "Some of these results are doubtful; see the notes after them.", "values": {"largest_longitudinal_e_C_per_m2": 0.23, "largest_longitudinal_d_pC_per_N": 2.2, "largest_shear_d_pC_per_N": 3.0, "size_of_hydrostatic_d_pC_per_N": 0.3, "largest_longitudinal_g_mV_m_per_N": 30.0, "largest_thickness_coupling_k2_percent": 0.4, "largest_shear_thickness_coupling_k2_percent": 0.6, "largest_clamped_film_e31f_C_per_m2": 0.23, "largest_harvesting_figure_GPa": 0.7, "e_C_per_m2": {"e15": 0.01, "e24": -0.07, "e31": -0.16, "e32": -0.1, "e33": 0.23}, "d_pC_per_N": {"d15": 0.3, "d24": -2.2, "d31": -1.6, "d32": -1.0, "d33": 2.2}, "elastic_constants_GPa": {"C11": 137, "C12": 62.3, "C13": 53.5, "C22": 130, "C23": 54.0, "C33": 164, "C44": 29.1, "C55": 28.2, "C66": 29.7}}, "structure": {"cell": {"a": 7.388, "b": 6.343, "c": 6.108}, "sites": [["Cu", "4b", 0.2483, 0.1738, 0], ["Fe", "2a", 0, 0.3441, 0.488], ["Si", "2a", 0, 0.6705, 0.9897], ["S", "2a", 0, 0.3521, 0.8716], ["S", "2a", 0, 0.6788, 0.3421], ["S", "4b", 0.2371, 0.8321, 0.8726]], "relaxed_in": "r²SCAN", "starting_structure": "a calculated one from the Materials Project"}, "ground_state": {"method": "r²SCAN", "program": "dft", "energy_above_hull_meV_per_atom": 0, "magnetic_order": "antiferromagnetic"}, "notes_on_the_results": {"notes": ["Perturbation theory here doesn't take r²SCAN with spin, so the electronic permittivity, on which k² and g rest in part, is HSE06's. The field's k-mesh was a little too coarse. So HSE06's response is corrected by half of the change that PBEsol+U shows from that mesh to a converged one, since HSE06's electronic permittivity changed by about that share in our tests. Uncorrected, the mean electronic permittivity is 6.34. In our tests HSE06's electronic permittivity was 5% below the measured one in MnO, and 7 to 25% below PBEsol+U's in four oxides.", "The longitudinal e is largest in size along c, at +0.23 C/m². Of that, −0.55 comes from the electrons with the atoms held, and +0.78 from the atoms' shifts.", "A plate's most nearly longitudinal thickness vibration has a coupling k² of up to 0.4%, with the plate's normal along c. Along it, the static permittivity with the cell held is 8.4, and the stiffness against stretching is 164 GPa. A shear thickness vibration's k² is up to 0.6%, with the normal along (x, y, z) = (0.35, 0.45, 0.82). Its motion is along (x, y, z) = (0.55, 0.70, −0.45), with an e of 0.13 C/m² in size and a stiffness at zero field of 41.7 GPa. The static permittivity along that normal is 8.3.", "In a film that its substrate holds in the plane, the transverse coefficient e₃₁,f, which is the charge on its faces for a stretch in the plane, is up to 0.23 C/m² in size, with the film's normal along c. With that normal, e₃₁,f is −0.23 C/m² for a stretch along (x, y, z) = (1.00, 0.00, 0.00), against −0.18 for one across that. Of the −0.23, +0.41 comes from the electrons with the atoms held, and −0.64 from the atoms' shifts, to which the vibration at 487 cm⁻¹ (59% Si and 41% S, by kinetic energy) gives −0.39. The harvesting figure e₃₁,f²/ε is up to 0.7 GPa, with the normal along c, where the film's relative permittivity is 8.4.", "In size, the largest longitudinal d is 2.2 pC/N, along c. The largest voltage coefficient g of a plate with electrodes on its faces, which is d over the free crystal's permittivity, both along its normal, is 30.0 mV m/N, along c. The largest shear coefficient of any cut is 3.0 pC/N in size, with the field along (x, y, z) = (0.00, 0.52, 0.86), and the shear in a plane that contains the field. The hydrostatic coefficient, which is the polarisation that an equal pressure on all sides gives, is 0.3 pC/N in size. For a field along the polar axis, in whichever sense gives the larger result, the least of the three principal strain coefficients is −1.6 pC/N.", "For comparison, the crystal was relaxed again and calculated wholly in PBEsol, with a U of 3.5 eV on Fe. Its volume there is 1.3% smaller. That gives a largest longitudinal e of 0.21 C/m² and d of 2.2 pC/N. That relaxation, and any run in PBEsol with phonons or Berry phases, count in this record's times, but not in its values.", "The remaining notes are on the crystal's structure and ground state.", "Without a U, the gap in r²SCAN of a compound with moments on an open d shell can be several times too narrow."]}, "run_times": {"this_property": ["r²SCAN finite-difference Γ-point phonons with their ground state (32 atoms, 4×4×4 k-mesh, spin-polarised): 2.9 h on 16 vCPUs (AMD EPYC).", "r²SCAN single point with Berry-phase polarisation, 58 runs (32 atoms, 5×5×5 k-mesh, spin-polarised): 5.5 to 16 min each on 16 vCPUs (AMD EPYC), summing to 12 h.", "HSE06 single point (32 atoms, 16 k-points, spin-polarised): 2.1 min on 16 vCPUs (AMD EPYC).", "HSE06 DFPT permittivity and Born charges with their ground state (32 atoms, 16 k-points, spin-polarised): 3.4 h on 32 vCPUs (AMD EPYC).", "PBEsol+U single point, 2 runs (32 atoms, 16 k-points, spin-polarised): 37 to 47 s each on 4 vCPUs (AMD EPYC).", "PBEsol+U single point, 2 runs (32 atoms, 75 k-points, spin-polarised): 27 to 48 s each on 16 vCPUs (AMD EPYC).", "PBEsol+U search for the lowest filling of the orbitals (32 atoms, 9 k-points, spin-polarised, light settings): 2.0 min on 4 vCPUs (AMD EPYC).", "PBEsol+U single point with band energies, 6 runs (32 atoms, 75 k-points, spin-polarised): from 44 s (bands at 10 k-points) to 2.0 min (bands at 73 k-points) on 16 vCPUs (AMD EPYC), summing to 8.0 min.", "PBEsol+U DFPT permittivity and Born charges with their ground state (32 atoms, 16 k-points, spin-polarised): 18 min on 16 vCPUs (AMD EPYC).", "PBEsol+U DFPT permittivity and Born charges with their ground state (32 atoms, 4×4×4 k-mesh, 6×6×6 k-mesh for the field's response in a reduced basis, spin-polarised): 22 min on 32 vCPUs (Intel Xeon).", "PBEsol+U relaxation (32 atoms, 16 k-points, spin-polarised, 6 steps): 24 s on 16 vCPUs (AMD EPYC).", "PBEsol+U DFPT Γ-point phonons, permittivity and Born charges with their ground state (32 atoms, 48 k-points, spin-polarised): 4.8 h on 32 vCPUs (AMD EPYC).", "PBEsol+U single point with Berry-phase polarisation, 9 runs (32 atoms, 4×4×4 k-mesh, spin-polarised): 3.4 to 5.9 min each on 16 vCPUs (AMD EPYC), summing to 41 min.", "Together these used 530 vCPU-hours."]}}